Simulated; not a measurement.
{"material": "amorphous SiO₂/largely crystalline HfO₂ with an oxide layer of U, at 3.6×10¹⁴ cations/cm²", "family": "thinner and thicker dipole layers between amorphous silica and largely crystalline hafnia", "design": {"dopant": "U", "codopant": null, "share": 50, "cations": 4}, "added_cations_1e14_per_cm2": {"U": 3.63}, "method": "Learned potentials made this structure. NEP89 quenched the two films, and PET-MAD relaxed them, and then, with every mass set to 25 u, melted the middle of the stack at 5000 K, held it at 3200 K for 4.5 ps, cooled it to 1400 K in 9 ps and then to 100 K, and relaxed it. r²SCAN at 500 eV (PAW, Γ point, dipole correction) then relaxed it for up to 12 steps, towards 0.12 eV/Å. Atoms tagged 0 stayed where the potentials put them, and those tagged 2 moved as one body. The undoped stacks' and crystalline oxides' values were calculated beforehand in the DFT code, with the same PAW files. A threshold shift is the vacuum step of a blank, which is the same stack with a layer of HfO₂, less this stack's. The blank's layer has as many cations as this one. What HSE06 adds to the blank is taken from a blank with eight. No cell was tested for whether bonds still join the silica to the hafnia.", "check_against_measurements": "At this dose the method failed its check. With La, Al and Y, mean shifts from the blank were 0.165 V off, where predicting no shift gives 0.166, though the three came out in the measured order. From the stack with no layer, which wasn't the check's zero, they were 0.05 V off. The measured values were interpolated or scaled from other doses, and the other elements and quantities are unchecked at this one. No measured shift was compared for U.", "limits": "There is no silicon channel, gate metal or fixed charge, and the layer was put at the interface by hand. The potentials have no explicit long-range electrostatics. PET-MAD's energies favour large dipoles more than r²SCAN's do, so it probably exaggerates differences between layers. The slab's free faces can set its gap. The melt's height is fixed by an assumed volume for each oxide, which the added thickness mostly repeats.", "note": "This is one small glass. Its step scatters from glass to glass by 0.6 to 1.2 V, depending on the layer, so only the mean of many is a prediction. A state's shares are as the DFT code divides it among the atoms, and another division would give other shares.", "zero_of_the_shifts": "The blank only adds HfO₂ to HfO₂, which should shift nothing, yet its vacuum step lies 0.21 ± 0.05 V from that of the stack with no layer, for an unknown cause. So the zero of these shifts is unsure by about that much, and those from the blank were mostly more negative than the measured ones.", "threshold_shift_of_all_cells_V": {"mean": -0.295, "standard_error": 0.068, "cells": 122, "mean_from_the_stack_with_no_layer": -0.094}, "r2SCAN": {"vacuum_step_hafnia_less_silica_eV": -0.603, "slab_gap_eV": 1.043, "highest_filled_state_shares": {"O": 0.95, "Si": 0.0, "Hf": 0.05, "U": 0.0}, "lowest_empty_state_shares": {"O": 0.09, "Si": 0.0, "Hf": 0.0, "U": 0.9}, "threshold_shift_V": -1.265, "largest_force_left_eV_per_angstrom": 0.077, "dopants": {"U": {"effective_coordination_number": 4.56, "oxygen_bond_angstrom": 2.015, "share_of_its_oxygens_on_Si": 0.11, "share_of_its_oxygens_on_Hf": 0.78}}, "Si_O_Si_bridges": 44, "oxygens_on_one_Si": 8, "O_O_bonds": 0}, "structure_from_the_learned_potentials": {"cell_angstrom": [10.5, 10.5, 28.0], "elements": "O O O O Si O O Si Si Si O O Si O O O O Si Si O O O O O Si Si O Si O O O O O Si Si Si O Si Si Si Si O O O O O O Si O O O O O O O O O O Si Si Si O O Si O O Si O O O Si O O O Hf O O Hf O O O Hf O O Hf O Hf Hf O O O O Hf Hf Hf O O O Hf Hf O O O O O O O Hf Hf Hf Hf O O Hf Hf O O O O Hf O O Hf Hf O Hf O Hf O O O Hf O O O O O O Hf O O O O O O O U O U O O O U O O O O O O U", "tags": "0100101111100111011011101001101010000000011100100110101000010000011011102121121212222122211211122112222222111111122211111211211212121212222212111111111111111111", "positions_angstrom": [[6.782, 2.084, 7.289], [0.5, 0.012, 12.076], [2.41, 1.189, 8.087], [6.141, 0.869, 5.05], [4.283, 7.291, 13.805], [6.708, 7.78, 6.318], [5.733, 7.782, 11.236], [9.863, 1.072, 11.68], [10.139, 5.179, 9.577], [7.685, 5.025, 11.065], [2.504, 3.528, 12.082], [4.824, 8.987, 5.171], [7.979, 6.825, 6.736], [4.64, 1.884, 11.63], [4.557, 6.127, 9.738], [10.007, 6.766, 10.028], [10.348, 5.186, 7.971], [2.699, 0.346, 9.448], [8.594, 7.491, 9.662], [9.706, 1.882, 7.692], [2.306, 1.517, 10.503], [7.488, 0.997, 16.541], [8.789, 4.324, 10.082], [5.014, 4.557, 7.487], [5.326, 0.701, 10.744], [10.426, 5.354, 6.356], [1.465, 5.712, 5.904], [0.912, 3.885, 11.962], [2.03, 9.4, 9.186], [2.702, 5.34, 8.182], [0.821, 4.546, 10.466], [10.083, 3.88, 5.8], [10.387, 2.626, 12.077], [9.359, 0.531, 8.526], [7.016, 2.098, 5.677], [4.957, 0.007, 5.778], [5.346, 5.989, 5.228], [6.513, 0.741, 8.146], [1.21, 9.049, 7.81], [5.143, 7.518, 5.838], [9.977, 2.309, 6.146], [8.097, 8.841, 10.414], [6.154, 10.235, 11.719], [9.393, 1.778, 19.224], [9.336, 6.486, 5.861], [7.905, 10.429, 8.165], [4.187, 10.406, 9.927], [2.366, 6.455, 7.055], [0.948, 1.643, 5.811], [8.568, 0.789, 12.607], [6.265, 1.326, 9.618], [7.331, 5.355, 6.925], [4.8, 2.237, 14.708], [8.602, 1.874, 5.337], [3.897, 3.579, 9.745], [1.222, 7.476, 7.6], [6.362, 3.542, 5.276], [3.753, 7.246, 6.701], [2.174, 0.802, 6.491], [5.178, 6.264, 11.219], [5.979, 4.816, 6.206], [10.334, 9.829, 8.085], [5.356, 10.391, 7.375], [4.13, 4.898, 8.803], [1.809, 9.721, 6.462], [4.191, 6.267, 12.518], [3.33, 2.691, 10.987], [3.577, 0.885, 5.67], [9.532, 0.968, 10.076], [6.086, 4.873, 11.358], [6.935, 8.793, 11.591], [8.545, 7.534, 8.056], [7.804, 5.695, 21.124], [5.633, 7.076, 14.706], [2.552, 6.814, 21.42], [1.086, 7.61, 17.015], [4.2, 8.849, 13.334], [9.554, 1.563, 21.422], [10.28, 0.802, 14.848], [7.801, 8.221, 20.932], [9.201, 6.262, 14.832], [4.302, 4.231, 22.52], [4.294, 2.974, 20.937], [6.052, 8.187, 22.883], [2.551, 1.566, 21.422], [9.603, 7.149, 19.3], [6.054, 6.813, 21.415], [4.301, 9.48, 22.518], [2.554, 5.38, 22.95], [0.098, 4.656, 18.64], [6.79, 4.675, 15.607], [0.799, 8.221, 20.934], [4.474, 10.351, 18.604], [6.125, 2.59, 16.138], [4.178, 2.812, 18.844], [6.055, 5.379, 22.944], [0.8, 2.972, 20.939], [2.495, 9.432, 18.335], [1.051, 10.129, 13.958], [6.053, 1.563, 21.42], [9.553, 2.936, 22.892], [2.55, 8.188, 22.89], [6.052, 0.127, 22.947], [2.553, 0.129, 22.948], [4.302, 0.448, 21.128], [7.802, 2.971, 20.936], [4.724, 9.183, 17.03], [7.838, 8.029, 18.785], [7.78, 0.672, 18.49], [1.891, 5.585, 17.831], [7.68, 7.654, 14.794], [1.244, 5.159, 16.01], [2.74, 0.823, 13.301], [0.802, 9.476, 22.519], [7.803, 9.476, 22.517], [9.553, 0.126, 22.949], [8.239, 4.86, 12.611], [2.069, 6.948, 19.303], [6.064, 6.835, 19.161], [8.347, 0.517, 14.61], [2.624, 9.877, 15.313], [7.803, 0.446, 21.13], [0.934, 6.39, 14.541], [2.994, 8.415, 16.587], [9.551, 8.184, 22.886], [0.714, 8.458, 18.826], [9.322, 3.682, 16.191], [7.804, 4.229, 22.517], [6.158, 10.406, 14.521], [9.551, 5.378, 22.946], [4.698, 1.449, 17.272], [0.803, 4.228, 22.523], [2.987, 1.332, 19.286], [6.051, 2.939, 22.888], [2.805, 4.134, 18.668], [0.803, 0.445, 21.129], [0.804, 5.693, 21.13], [2.551, 2.938, 22.894], [9.554, 6.812, 21.417], [4.294, 8.223, 20.934], [7.81, 5.385, 18.03], [4.301, 5.697, 21.129], [5.915, 1.456, 19.392], [3.835, 6.445, 17.139], [9.189, 9.583, 18.496], [7.581, 2.516, 14.484], [5.872, 5.953, 17.249], [6.531, 9.614, 18.868], [8.7, 4.218, 14.508], [7.618, 8.316, 12.941], [5.194, 4.025, 17.438], [7.396, 2.888, 18.049], [4.383, 0.333, 14.065], [7.542, 6.422, 10.258], [8.571, 9.21, 15.352], [2.93, 7.047, 14.701], [0.534, 8.25, 14.029], [0.557, 4.925, 13.17], [7.166, 7.532, 16.856], [8.954, 3.791, 18.614]]}, "structure_after_r2SCAN": {"cell_angstrom": [10.5, 10.5, 28.0], "elements": "O O O O Si O O Si Si Si O O Si O O O O Si Si O O O O O Si Si O Si O O O O O Si Si Si O Si Si Si Si O O O O O O Si O O O O O O O O O O Si Si Si O O Si O O Si O O O Si O O O Hf O O Hf O O O Hf O O Hf O Hf Hf O O O O Hf Hf Hf O O O Hf Hf O O O O O O O Hf Hf Hf Hf O O Hf Hf O O O O Hf O O Hf Hf O Hf O Hf O O O Hf O O O O O O Hf O O O O O O O U O U O O O U O O O O O O U", "tags": "0100101111100111011011101001101010000000011100100110101000010000011011102121121212222122211211122112222222111111122211111211211212121212222212111111111111111111", "positions_angstrom": [[6.782, 2.084, 7.289], [0.623, 0.01, 12.036], [2.41, 1.189, 8.087], [6.141, 0.869, 5.05], [4.456, 7.222, 13.815], [6.708, 7.78, 6.318], [5.762, 7.82, 11.096], [9.955, 1.043, 11.66], [10.195, 5.188, 9.578], [7.766, 5.026, 11.082], [2.561, 3.515, 12.09], [4.824, 8.987, 5.171], [7.979, 6.825, 6.736], [4.708, 1.911, 11.609], [4.58, 6.132, 9.711], [10.086, 6.784, 10.008], [10.348, 5.186, 7.971], [2.722, 0.346, 9.447], [8.667, 7.512, 9.663], [9.706, 1.882, 7.692], [2.348, 1.526, 10.497], [7.721, 0.899, 16.476], [8.852, 4.331, 10.086], [5.014, 4.557, 7.487], [5.356, 0.7, 10.743], [10.426, 5.354, 6.356], [1.465, 5.712, 5.904], [0.975, 3.873, 11.955], [2.047, 9.404, 9.176], [2.702, 5.34, 8.182], [0.877, 4.542, 10.464], [10.083, 3.88, 5.8], [10.443, 2.612, 12.088], [9.359, 0.531, 8.526], [7.016, 2.098, 5.677], [4.957, 0.007, 5.778], [5.346, 5.989, 5.228], [6.513, 0.741, 8.146], [1.21, 9.049, 7.81], [5.143, 7.518, 5.838], [9.977, 2.309, 6.146], [8.166, 8.872, 10.402], [6.194, 10.241, 11.727], [9.632, 1.737, 19.112], [9.336, 6.486, 5.861], [7.905, 10.429, 8.165], [4.208, 10.403, 9.942], [2.366, 6.455, 7.055], [0.948, 1.643, 5.811], [8.671, 0.697, 12.579], [6.288, 1.323, 9.616], [7.331, 5.355, 6.925], [5.022, 2.211, 14.621], [8.602, 1.874, 5.337], [3.919, 3.58, 9.738], [1.222, 7.476, 7.6], [6.362, 3.542, 5.276], [3.753, 7.246, 6.701], [2.174, 0.802, 6.491], [5.272, 6.276, 11.157], [5.979, 4.816, 6.206], [10.334, 9.829, 8.085], [5.356, 10.391, 7.375], [4.13, 4.898, 8.803], [1.809, 9.721, 6.462], [4.369, 6.241, 12.513], [3.382, 2.687, 10.985], [3.577, 0.885, 5.67], [9.583, 0.967, 10.069], [6.162, 4.868, 11.281], [6.97, 8.789, 11.545], [8.545, 7.534, 8.056], [8.053, 5.604, 21.026], [5.766, 6.949, 14.776], [2.801, 6.723, 21.323], [1.27, 7.501, 16.894], [4.441, 8.78, 13.365], [9.803, 1.472, 21.324], [10.462, 0.739, 14.814], [8.051, 8.13, 20.834], [9.42, 6.196, 14.817], [4.551, 4.14, 22.423], [4.543, 2.883, 20.84], [6.302, 8.096, 22.786], [2.801, 1.475, 21.324], [9.84, 7.046, 19.201], [6.303, 6.722, 21.318], [4.551, 9.389, 22.421], [2.804, 5.289, 22.853], [0.316, 4.547, 18.527], [7.096, 4.664, 15.494], [1.048, 8.13, 20.837], [4.709, 10.234, 18.544], [6.351, 2.502, 16.07], [4.429, 2.716, 18.745], [6.305, 5.288, 22.846], [1.05, 2.881, 20.842], [2.694, 9.353, 18.261], [1.264, 10.125, 13.891], [6.302, 1.472, 21.323], [9.802, 2.845, 22.794], [2.799, 8.097, 22.792], [6.302, 0.036, 22.849], [2.803, 0.038, 22.85], [4.551, 0.358, 21.031], [8.051, 2.88, 20.839], [4.935, 9.002, 17.003], [8.094, 7.958, 18.709], [7.994, 0.603, 18.434], [2.05, 5.439, 17.764], [7.854, 7.53, 14.707], [1.477, 5.029, 15.911], [2.95, 0.748, 13.208], [1.051, 9.385, 22.422], [8.052, 9.385, 22.42], [9.802, 0.035, 22.851], [8.306, 4.873, 12.629], [2.299, 6.857, 19.18], [6.28, 6.732, 19.02], [8.547, 0.417, 14.583], [2.85, 9.889, 15.291], [8.052, 0.355, 21.032], [1.092, 6.376, 14.563], [3.168, 8.358, 16.516], [9.801, 8.094, 22.789], [0.939, 8.36, 18.748], [9.537, 3.622, 16.171], [8.053, 4.138, 22.419], [6.335, 10.368, 14.547], [9.801, 5.288, 22.848], [4.971, 1.345, 17.164], [1.052, 4.137, 22.426], [3.251, 1.241, 19.174], [6.301, 2.848, 22.791], [3.058, 4.033, 18.546], [1.052, 0.354, 21.031], [1.054, 5.602, 21.033], [2.8, 2.847, 22.796], [9.804, 6.721, 21.32], [4.543, 8.132, 20.837], [8.013, 5.25, 17.999], [4.551, 5.606, 21.032], [6.14, 1.353, 19.297], [4.026, 6.335, 17.081], [9.41, 9.507, 18.413], [7.827, 2.456, 14.454], [6.016, 5.945, 17.105], [6.76, 9.521, 18.783], [8.927, 4.156, 14.477], [7.61, 8.207, 12.881], [5.448, 3.978, 17.324], [7.594, 2.764, 17.964], [4.586, 0.294, 14.032], [7.652, 6.454, 10.332], [8.765, 9.076, 15.224], [3.106, 7.002, 14.697], [0.785, 8.246, 13.964], [0.632, 4.908, 13.168], [7.439, 7.418, 16.78], [9.122, 3.73, 18.593]]}, "run_times": ["melt and quench of 2 cells with the learned potential PET-MAD, 64 runs (160 atoms): 1,976 to 4,891 s each on 4 vCPUs (AMD EPYC, Intel Xeon).", "r²SCAN relaxation, 128 runs (160 atoms): 357 to 4,882 s each on 16 vCPUs (AMD EPYC, Intel Xeon).", "HSE06 single point, 4 runs (160 atoms): 571 to 777 s each on 16 vCPUs (AMD EPYC)."]}